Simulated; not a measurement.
{"material": "6 layers of WSe₂, stacked as AbA BcB CaC BcB CaC BcB", "series": ["6 layers of WSe₂: the stacking changes"], "method": "Plane-wave PAW DFT in VASP, with static nuclei and a dipole correction, for a free-standing stack. It's relaxed in r²SCAN+rVV10 at 380 eV and 12×12 k-points, and again in each of rev-vdW-DF2, optB86b-vdW and LDA, on that method's own lattice. The lattice is the lone layer's. HSE06-D3(BJ) gives single points on the r²SCAN+rVV10 structures, at 350 eV and 6×6 k-points. Levels are generalised Kohn–Sham ones, on the mesh and the lines of symmetry, or for HSE06 on its mesh and at the main method's edges and valleys. Spin–orbit coupling is left out unless it's named, and starts with spin were tried in r²SCAN+rVV10. Each layer's type of structure is assumed, and it may never have been made in that form. The stacking is chosen, and keeps its threefold symmetry. It needn't be the lowest. The FFT grids are set by hand, so that compared runs share them, and VASP warns wherever one is under its accurate size.", "definitions": "A stacking's letters are its planes' sites from the bottom, with capitals for the anions and a space between layers. Two layers are parallel if the sites run the same way from the first plane of each to its second. The binding energy is against the layers alone on the same lattice, per area of one interface, and a spacing is between the facing planes of atoms. The potential's step is the electrostatic potential in the vacuum above less that below, and so is positive where the dipole points up. An electron's vacuum level is that much higher below than above. The polarisation is the dipole per area, which is ε₀ times the step. The moved electrons are those that cross the middle of a gap as the layers are put together.", "known_errors": ["Against measurements, r²SCAN+rVV10's mean absolute error, as a share of their mean, is 16% for the steps of BN's and four dichalcogenides' parallel stacks of 2 to 6 layers (chiefly Wang et al., arXiv:2108.07659, and Cao et al., arXiv:2407.20303; 14 values, mostly too low; 18% in changes between like cases, with 13 of 16 the right way; mark met); 0.3% for hexagonal layers' lattice constants, against their bulk crystals' (11 values, mostly too high; 2.2% in changes between like cases, with 53 of 53 the right way; mark met); 1.6% for the distances between layers' middles, against their bulk crystals' (13 values, mostly too high; 3.4% in changes between like cases, with 67 of 67 the right way; mark met). The marks are our own, and were set beforehand.", "r²SCAN+rVV10's steps are 10% off measured ones in bilayers and 20% in thicker stacks, for BN and dichalcogenides. It puts MoS₂'s above those of WS₂, MoSe₂ and WSe₂, where the one study of all four puts it lowest.", "The LDA has no long-range dispersion. Its binding energies in an early sample of bilayers differ from r²SCAN+rVV10's by 34% (144 cases, mostly below, and 50% at worst).", "Band edges and gaps weren't checked against measurements. These methods' gaps, HSE06's included, are usually under a free layer's quasiparticle gap."], "layers": [{"layer": "WSe₂", "structure": "trigonal prismatic (H)", "r²SCAN+rVV10": {"own_lattice_constant_A": 3.303, "strain_percent": 0.0, "size_of_its_own_step_V": 0.0}}], "each_layer_against_the_one_below": ["parallel", "parallel", "parallel", "parallel", "parallel"], "lattice_constant_A": {"r²SCAN+rVV10": 3.303, "rev-vdW-DF2": 3.299, "optB86b-vdW": 3.297, "LDA": 3.252}, "binding_energy_meV_per_A2": {"r²SCAN+rVV10": 21.93, "LDA": 12.44}, "spacings_from_the_bottom_A": {"r²SCAN+rVV10": [3.276, 3.265, 3.266, 3.266, 3.274], "rev-vdW-DF2": [3.184, 3.183, 3.184, 3.183, 3.182], "optB86b-vdW": [3.196, 3.196, 3.197, 3.197, 3.196], "LDA": [3.076, 3.086, 3.089, 3.087, 3.077]}, "potential's_step_mV": {"r²SCAN+rVV10": -49.0, "rev-vdW-DF2": -53.6, "optB86b-vdW": -50.9, "LDA": -65.9, "HSE06-D3(BJ)": -46.3}, "methods_agree_on_its_sign": "yes", "polarisation_pC_per_m": {"r²SCAN+rVV10": -0.434, "rev-vdW-DF2": -0.475, "optB86b-vdW": -0.451, "LDA": -0.583, "HSE06-D3(BJ)": -0.41}, "rise_of_the_mean_potential_at_the_atoms_from_each_layer_to_the_next_mV": {"r²SCAN+rVV10": [-40.1, -47.5, 46.8, -47.1, 38.9], "rev-vdW-DF2": [-42.8, -51.6, 50.3, -50.5, 41.0], "rev-vdW-DF2 with spin–orbit coupling": [-42.5, -50.9, 49.3, -49.5, 40.4], "optB86b-vdW": [-41.0, -49.0, 47.7, -47.8, 39.2], "LDA": [-52.5, -63.2, 60.7, -60.7, 49.8], "HSE06": [-37.1, -44.9, 44.3, -44.5, 36.1]}, "electrons_moved_up_across_each_gap_1e12_per_cm2": {"r²SCAN+rVV10": [1.34, 1.47, -1.5, 1.49, -1.37]}, "gap_eV": {"r²SCAN+rVV10": 1.223, "rev-vdW-DF2": 1.035, "rev-vdW-DF2 with spin–orbit coupling": 0.882, "optB86b-vdW": 1.061, "LDA": 0.953, "HSE06": 1.613}, "valence_and_conduction_edges_against_the_vacuum_above_eV": {"r²SCAN+rVV10": [-5.029, -3.806], "rev-vdW-DF2": [-5.05, -4.015], "rev-vdW-DF2 with spin–orbit coupling": [-4.996, -4.114], "optB86b-vdW": [-5.015, -3.954], "LDA": [-5.022, -4.07], "HSE06": [-5.204, -3.59]}, "their_places": {"r²SCAN+rVV10": ["Γ, with 2%, 13%, 31%, 30%, 20% and 4% on the layers from the bottom", "0.56 of the way from Γ to K, with 11%, 22%, 23%, 26%, 13% and 5% on the layers from the bottom"], "rev-vdW-DF2 with spin–orbit coupling": ["Γ, with 2%, 13%, 30%, 30%, 21% and 4% on the layers from the bottom", "0.56 of the way from Γ to K, with 14%, 23%, 22%, 25%, 12% and 5% on the layers from the bottom"], "HSE06": ["Γ, with 2%, 14%, 31%, 30%, 20% and 4% on the layers from the bottom", "0.56 of the way from Γ to K, with 11%, 22%, 24%, 26%, 13% and 5% on the layers from the bottom"]}, "r²SCAN+rVV10_structure": {"cell_A": [[2.8606, -1.6516, 0.0], [2.8606, 1.6516, 0.0], [0.0, 0.0, 51.0]], "fractional_positions": {"Se": "0.0000 0.0000 0.1435; 0.0000 0.0000 0.2089; 0.3333 0.3333 0.2732; 0.3333 0.3333 0.3386; 0.6667 0.6667 0.4026; 0.6667 0.6667 0.4680; 0.3333 0.3333 0.5320; 0.3333 0.3333 0.5974; 0.6667 0.6667 0.6615; 0.6667 0.6667 0.7268; 0.3333 0.3333 0.7911; 0.3333 0.3333 0.8564", "W": "0.3333 0.3333 0.1762; 0.6667 0.6667 0.3059; 0.0000 0.0000 0.4353; 0.6667 0.6667 0.5647; 0.0000 0.0000 0.6942; 0.6667 0.6667 0.8238"}}, "run_times": ["r²SCAN+rVV10 relaxation in VASP, 3 runs (3 atoms): 64 to 159 s each on 8 vCPUs (AMD EPYC).", "r²SCAN+rVV10 relaxation in VASP (18 atoms): 1,033 s on 16 vCPUs (AMD EPYC).", "r²SCAN+rVV10 single point and bands in VASP (18 atoms): 695 s on 32 vCPUs (AMD EPYC).", "rev-vdW-DF2 relaxation in VASP, 2 runs (3 atoms): 74 to 81 s each on 8 vCPUs (AMD EPYC).", "rev-vdW-DF2 relaxation in VASP (18 atoms): 387 s on 16 vCPUs (Intel Xeon).", "rev-vdW-DF2 single point and bands in VASP (18 atoms): 155 s on 32 vCPUs (AMD EPYC).", "rev-vdW-DF2 single point and bands with spin–orbit coupling in VASP (18 atoms): 1,511 s on 32 vCPUs (AMD EPYC).", "optB86b-vdW relaxation in VASP, 2 runs (3 atoms): 79 to 81 s each on 8 vCPUs (AMD EPYC, Intel Xeon).", "optB86b-vdW relaxation in VASP (18 atoms): 588 s on 16 vCPUs (AMD EPYC).", "optB86b-vdW single point and bands in VASP (18 atoms): 248 s on 32 vCPUs (AMD EPYC).", "LDA relaxation in VASP, 2 runs (3 atoms): 29 to 35 s each on 8 vCPUs (AMD EPYC).", "LDA relaxation in VASP (18 atoms): 474 s on 16 vCPUs (Intel Xeon).", "LDA single point and bands in VASP (18 atoms): 235 s on 32 vCPUs (AMD EPYC).", "r²SCAN+rVV10 single points with spin in VASP (18 atoms): 2,793 s on 16 vCPUs (AMD EPYC).", "r²SCAN+rVV10 single points of the layers, together and alone, in VASP (18 atoms): 1,008 s on 16 vCPUs (AMD EPYC).", "HSE06-D3(BJ) single point in VASP (18 atoms): 2,099 s on 32 vCPUs (AMD EPYC)."]}